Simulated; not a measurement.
{"series": "Capture at the levels of Al_Hf–Sc_Hf in Hf₀.₅Zr₀.₅O₂ in hafnia's polar orthorhombic form, with Hf and Zr in alternate (001) planes", "what_changes": "the charge", "about": "These values are gathered from the members' own records, and the series may have further members that aren't given here. A pair of members is compared in the methods that have both. The methods disagree on it if two put it in opposite orders, each by more than any stated margin, and it's otherwise too close to tell if one is within that margin. Signs are counted likewise. A percentage is null where the mean size is within the margin. Agreement between methods doesn't show that they're right.", "quantities": [{"quantity": "the level above the valence band, in eV", "methods_and_checks": ["DFT, in supercells of 120 to 224 sites, with the screened hybrid HSE06, r²SCAN with 1/ε∞ of exact exchange (DD-r²SCAN), the middle-range hybrid HISS and plain r²SCAN. Each has its own band edges and its own curves, along the line between the two charges' minima. A small v is a vacancy. HSE06's levels passed their lab check, missing 55 measured ones, mostly in Si, Ge and GaN, by 0.13 eV on average (10% of the gap), while HISS's and r²SCAN's failed it. HSE06's differences within a host missed by 0.14 eV, nearly their own mean size, its only three in oxides were about 0.4 eV too shallow, and no gate oxide or silicon nitride was checked."], "members": [{"member": "(0/-1)", "note": "-1 is never the stable charge. Its own record has further notes.", "HSE06": 1.87, "DD-r²SCAN": 1.98, "HISS": 2.39, "r²SCAN": 0.8}, {"member": "(-1/-2)", "note": "-1 is never the stable charge. Its own record has further notes.", "HSE06": 1.34, "DD-r²SCAN": 1.76, "HISS": 1.91, "r²SCAN": 0.66}], "agreement": {"margin": 0.03, "all methods": {"on_each_member's_sign": {"disagree": 0}, "on_each_pair's_order": {"disagree": 0}}, "DD-r²SCAN against HSE06": {"on_each_member's_sign": {"disagree": 0}, "on_each_pair's_order": {"disagree": 0}, "mean_difference": 0.265, "mean_absolute_difference_as_percent_of_the_mean_size": 16.5, "mean_absolute_difference_in_changes_between_members_as_percent_of_their_mean_size": 58.5}, "HISS against HSE06": {"on_each_member's_sign": {"disagree": 0}, "on_each_pair's_order": {"disagree": 0}, "mean_difference": 0.545, "mean_absolute_difference_as_percent_of_the_mean_size": 34.0, "mean_absolute_difference_in_changes_between_members_as_percent_of_their_mean_size": 9.4}, "r²SCAN against HSE06": {"on_each_member's_sign": {"disagree": 0}, "on_each_pair's_order": {"disagree": 0}, "mean_difference": -0.875, "mean_absolute_difference_as_percent_of_the_mean_size": 54.5, "mean_absolute_difference_in_changes_between_members_as_percent_of_their_mean_size": 73.6}}}, {"quantity": "the mean of the two charges' relaxation energies, in eV", "methods_and_checks": ["DFT, in supercells of 120 to 224 sites, with the screened hybrid HSE06, r²SCAN with 1/ε∞ of exact exchange (DD-r²SCAN), the middle-range hybrid HISS and plain r²SCAN. Each has its own band edges and its own curves, along the line between the two charges' minima. A small v is a vacancy. These missed their lab check: 20 in HSE06, mostly in GaN, were too large by 0.17 eV on average (53% of their mean), as an offset and not a factor, though changes within a host were good to 28%."], "members": [{"member": "(0/-1)", "note": "-1 is never the stable charge. Its own record has further notes. HSE06's, HISS's and r²SCAN's rest on an extended curve. In r²SCAN the relaxation energy of Al_Hf–Sc_Hf(0) is from a calculated point that the curves leave out, where the carrier has partly spread.", "HSE06": 3.48, "DD-r²SCAN": 3.56, "HISS": 4.24}, {"member": "(-1/-2)", "note": "-1 is never the stable charge. Its own record has further notes. r²SCAN's rests on an extended curve.", "HSE06": 1.47, "DD-r²SCAN": 1.52, "HISS": 1.66, "r²SCAN": 1.25}]}, {"quantity": "the classical barrier to capturing an electron, in eV, where the level is in the gap and the curves give one under 2.5", "methods_and_checks": ["DFT, in supercells of 120 to 224 sites, with the screened hybrid HSE06, r²SCAN with 1/ε∞ of exact exchange (DD-r²SCAN), the middle-range hybrid HISS and plain r²SCAN. Each has its own band edges and its own curves, along the line between the two charges' minima. A small v is a vacancy. These missed their lab check: half of 16 in HSE06 were 0.12 to 2.3 eV where the measured activation energy is under 0.09, so a high one doesn't show that the real capture is slow."], "members": [{"member": "(0/-1)", "note": "-1 is never the stable charge. Its own record has further notes. HSE06's, DD-r²SCAN's, HISS's and r²SCAN's rest on an extended curve.", "HSE06": 0.01, "DD-r²SCAN": 0.0, "HISS": 0.03, "r²SCAN": 0.0}, {"member": "(-1/-2)", "note": "-1 is never the stable charge. Its own record has further notes."}]}, {"quantity": "the classical barrier to capturing a hole, in eV, where the level is in the gap and the curves give one under 2.5", "methods_and_checks": ["DFT, in supercells of 120 to 224 sites, with the screened hybrid HSE06, r²SCAN with 1/ε∞ of exact exchange (DD-r²SCAN), the middle-range hybrid HISS and plain r²SCAN. Each has its own band edges and its own curves, along the line between the two charges' minima. A small v is a vacancy. These missed their lab check: half of 16 in HSE06 were 0.12 to 2.3 eV where the measured activation energy is under 0.09, so a high one doesn't show that the real capture is slow."], "members": [{"member": "(0/-1)", "note": "-1 is never the stable charge. Its own record has further notes."}, {"member": "(-1/-2)", "note": "-1 is never the stable charge. Its own record has further notes. DD-r²SCAN's, HISS's and r²SCAN's rest on an extended curve.", "HSE06": 0.0, "DD-r²SCAN": 0.03, "HISS": 0.02, "r²SCAN": 0.05}]}]}